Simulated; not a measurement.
{"formula": "Rb2AgCuCl4", "space_group": "Fddd", "property": "refractive index and optical absorption", "method": {"name": "r²SCAN+rVV10 by independent particles, moved to HSE06's gap, without excitons, local fields, phonons or spin–orbit coupling", "program": "dft", "known_error": "In our tests on 54 crystals with direct gaps over 1.2 eV, it missed the refractive index measured below the gap by 3% on average, while Abbe numbers were about a quarter too high, and absorption near the edge was often only half the measured."}, "notes": ["The onsets share the error of HSE06's gap. In our tests on 80 compounds of Cu or Ag, HSE06 missed the measured gap by 0.35 eV on average, and was usually too narrow.", "The remaining notes are on the crystal's structure and ground state.", "r²SCAN binds monovalent Cu in halides too weakly against divalent Cu and the metal, by 0.3 to 0.5 eV for each Cu atom in our tests against measurement. So it makes the real CuCl, CuBr and CuI unstable, and halides with less Cu too stable.", "r²SCAN+rVV10 puts Cu's and Ag's filled d levels too high, so such a compound's gap is typically 1 to 2 eV too narrow, and can close."], "values": {"refractive_index_at_long_wavelengths": 1.7, "electronic_permittivity": 2.9, "refractive_index_at_589_nm": 1.73, "refractive_index_at_589_nm_by_polarisation": {"along a": 1.74, "along b": 1.73, "along c": 1.71}, "birefringence_at_long_wavelengths": 0.031, "birefringence_at_589_nm": 0.031, "abbe_number": 38, "onset_of_direct_absorption_at_1_per_μm_eV": 3.94, "onset_above_band_gap_eV": 0.41, "onset_of_direct_absorption_at_10_per_μm_eV": 5.97, "direct_absorption_at_589_nm_per_μm": 0, "efficiency_of_an_ideal_solar_cell_0.5_μm_thick_by_direct_absorption_percent": 0.2}, "structure": {"origin_choice": 2, "cell": {"a": 5.373, "b": 13.796, "c": 23.952}, "sites": [["Rb", "16g", 0.125, 0.125, 0.3006], ["Ag", "8a", 0.125, 0.125, 0.125], ["Cu", "8b", 0.125, 0.125, 0.625], ["Cl", "32h", 0.1001, 0.2628, 0.8178]], "relaxed_in": "r²SCAN+rVV10", "starting_structure": "a calculated one from the Alexandria database"}, "ground_state": {"method": "r²SCAN+rVV10", "program": "dft", "energy_above_hull_meV_per_atom": 66, "magnetic_order": "none"}, "notes_on_the_results": {"notes": ["Every transition is moved up by 1.46 eV, which makes the least direct gap 3.62 eV, as in HSE06. The band gap in HSE06 is 3.53 eV, and without phonons nothing is absorbed between the two.", "The transition across r²SCAN+rVV10's least direct gap, at Γ, is weak: its Kane energy 2|p|²/m is 0.12 eV, as a mean over polarisations (0.35 along a, 0.00 along b and 0.00 along c). That is summed over the 2 transitions within about 0.03 eV of the lowest. No transition at that point up to 3.0 eV higher has a mean Kane energy of 1 eV.", "Direct absorption that is under 1 per μm, but can still matter in a thick piece, begins at the least direct gap of 3.62 eV.", "Some polarisation reaches 1 per μm at 3.85 eV, and at 4.05 eV all of them do, a spread of 0.20 eV. By axis, it is first reached at 3.86 eV along a, 4.05 eV along b and 3.85 eV along c.", "Up to 11 eV, the mean ε₂, smoothed by 0.1 eV, has peaks of 0.43 at 5.4 eV, 1.4 at 6.9 eV and 4.2 at 9.7 eV."]}, "run_times": {"this_property": ["HSE06 single point with band energies (16 atoms, 30 k-points, bands at 4 k-points): 38 s on 16 vCPUs (Intel Xeon).", "r²SCAN+rVV10 single point with independent-particle optics (16 atoms, 40 k-points, 163 bands, k·p interpolation between the k-points): 2.1 min on 4 vCPUs (Intel Xeon).", "r²SCAN+rVV10 single point with independent-particle optics (16 atoms, 40 k-points, 1 k-point for the optics, 30 empty bands): 2.4 min on 4 vCPUs (Intel Xeon).", "Together these used 28 vCPU-minutes."]}}